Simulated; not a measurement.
{"material": "amorphous SiO₂/largely crystalline HfO₂ with an oxide layer of 50% In and 50% Nb", "family": "dipole layers between amorphous silica and largely crystalline hafnia", "design": {"dopant": "Nb", "codopant": "In", "share": 50}, "added_cations_1e14_per_cm2": {"In": 3.63, "Nb": 3.63}, "method": "Learned potentials made this structure. NEP89 quenched the two films, and PET-MAD relaxed them, and then, with every mass set to 25 u, melted the middle of the stack at 5000 K, held it at 3200 K for 4.5 ps, cooled it to 1400 K in 9 ps and then to 100 K, and relaxed it. r²SCAN at 500 eV (PAW, Γ point, dipole correction) then relaxed it for up to 12 steps, towards 0.12 eV/Å. Atoms tagged 0 stayed where the potentials put them, and those tagged 2 moved as one body. The undoped stacks' and crystalline oxides' values were calculated beforehand in the DFT code, with the same PAW files. A threshold shift is the vacuum step of a blank, which is the same stack with a layer of HfO₂, less this stack's.", "check_against_measurements": "This method missed its check: for six elements, differences between mean shifts were 0.32 V off, where 0.25 was allowed and predicting no change gives 0.44. That supports a large change's direction, and not its size. The other quantities are unchecked. No measured shift was compared for In. No measured shift was compared for Nb.", "limits": "There is no silicon channel, gate metal or fixed charge, and the layer was put at the interface by hand. The potentials have no explicit long-range electrostatics. PET-MAD's energies favour large dipoles more than r²SCAN's do, so it probably exaggerates differences between layers. The slab's free faces can set its gap. The melt's height is fixed by an assumed volume for each oxide, which the added thickness mostly repeats.", "note": "This is one small glass. Its step scatters from glass to glass by 0.6 to 1.2 V, depending on the layer, so only the mean of many is a prediction. A state's shares are as the DFT code divides it among the atoms, and another division would give other shares.", "zero_of_the_shifts": "The blank only adds HfO₂ to HfO₂, which should shift nothing, yet its vacuum step lies 0.26 ± 0.05 V from that of the stack with no layer, for an unknown cause. So the zero of these shifts is unsure by about that much, and those from the blank were mostly more negative than the measured ones. This layer's mean shift is negative from the blank and positive from the stack with no layer, so the calculation doesn't show which way it moves a threshold.", "threshold_shift_of_all_cells_V": {"mean": -0.036, "standard_error": 0.068, "cells": 126, "mean_from_the_stack_with_no_layer": 0.229}, "r2SCAN": {"vacuum_step_hafnia_less_silica_eV": -1.383, "slab_gap_eV": 3.413, "highest_filled_state_shares": {"O": 0.95, "Si": 0.0, "Hf": 0.03, "In": 0.01, "Nb": 0.0}, "lowest_empty_state_shares": {"O": 0.31, "Si": 0.01, "Hf": 0.01, "In": 0.02, "Nb": 0.65}, "threshold_shift_V": -0.243, "largest_force_left_eV_per_angstrom": 0.089, "dopants": {"In": {"effective_coordination_number": 5.18, "oxygen_bond_angstrom": 2.159, "share_of_its_oxygens_on_Si": 0.32, "share_of_its_oxygens_on_Hf": 0.63}, "Nb": {"effective_coordination_number": 5.38, "oxygen_bond_angstrom": 1.959, "share_of_its_oxygens_on_Si": 0.35, "share_of_its_oxygens_on_Hf": 0.45}}, "Si_O_Si_bridges": 42, "oxygens_on_one_Si": 12, "O_O_bonds": 0}, "structure_from_the_learned_potentials": {"cell_angstrom": [10.5, 10.5, 30.0], "elements": "O Si O O O O O O O O O O O Si Si Si O O Si Si O O O O Si Si O Si Si O Si O Si O O O O Si O Si Si O O O Si O O O O O Si O O O O O O O Si O Si O Si O O Si Si Si Si O O O O Hf O O O Hf O O O Hf O O Hf O O Hf Hf O O Hf O O O O Hf O O O O Hf Hf O Hf O Hf Hf O Hf O O O Hf O O Hf O O Hf O O O Hf Hf O Hf O O O O Hf Hf O O Hf O O O O O Hf O O O In O In In O O O O Nb O Nb Nb O O O O Nb In O O O O O", "tags": "100110001110111100110010000011100110110001111101011010011110000111001100121121222111221122211111122121222221211212221121221121112212211221112221111111111111111111111111", "positions_angstrom": [[8.548, 0.756, 11.55], [8.002, 7.991, 6.346], [7.133, 3.147, 7.717], [7.819, 6.547, 9.775], [0.228, 7.174, 11.643], [8.863, 3.274, 5.809], [6.727, 7.056, 5.959], [1.797, 2.548, 8.796], [8.501, 7.915, 12.984], [4.312, 0.142, 16.67], [4.255, 7.832, 13.271], [3.029, 1.208, 6.882], [0.131, 1.953, 12.588], [5.896, 1.051, 14.035], [10.09, 3.403, 12.007], [0.437, 2.247, 15.669], [7.755, 9.486, 5.684], [6.931, 1.698, 5.46], [4.782, 6.958, 14.538], [3.933, 9.387, 12.833], [6.109, 5.636, 8.092], [7.339, 0.576, 7.82], [0.054, 3.457, 10.462], [2.779, 5.827, 8.697], [5.842, 5.8, 6.505], [6.678, 1.872, 8.587], [9.803, 2.257, 8.264], [6.895, 0.259, 6.261], [4.38, 8.91, 9.826], [1.456, 6.516, 13.813], [1.163, 6.043, 12.277], [10.271, 7.116, 8.477], [10.006, 3.238, 6.946], [3.188, 7.847, 10.085], [4.777, 5.373, 14.263], [5.298, 10.439, 6.264], [4.954, 5.836, 10.351], [7.576, 2.046, 11.612], [10.113, 4.796, 7.392], [2.876, 5.554, 7.098], [8.895, 7.682, 9.135], [6.957, 2.169, 10.135], [8.468, 3.351, 12.044], [4.985, 10.318, 13.626], [9.612, 8.325, 11.907], [9.814, 1.165, 15.262], [8.03, 8.326, 7.93], [2.421, 5.677, 11.346], [1.516, 6.285, 6.513], [9.21, 9.832, 18.494], [10.147, 0.654, 11.702], [4.183, 9.732, 8.429], [6.476, 1.791, 12.731], [0.881, 2.665, 6.297], [4.234, 6.1, 6.374], [9.156, 8.681, 10.382], [2.426, 9.706, 13.238], [4.367, 9.698, 11.25], [3.368, 6.244, 10.141], [3.01, 3.944, 6.904], [10.464, 6.344, 7.053], [6.355, 4.455, 5.689], [4.367, 0.51, 7.467], [0.252, 4.718, 12.666], [0.358, 0.821, 10.254], [6.199, 6.514, 9.467], [2.219, 2.569, 7.216], [7.271, 3.165, 6.104], [0.382, 2.237, 9.46], [5.754, 8.084, 9.514], [9.401, 7.14, 6.047], [5.075, 1.674, 8.37], [7.645, 9.795, 20.539], [9.269, 10.066, 24.112], [2.726, 10.038, 18.731], [0.621, 9.971, 20.277], [5.769, 8.602, 22.719], [9.433, 6.01, 20.368], [2.269, 0.825, 22.532], [2.27, 3.351, 22.721], [7.519, 0.859, 24.488], [7.57, 8.425, 18.923], [1.826, 1.477, 15.211], [7.414, 1.094, 17.666], [7.518, 7.484, 23.009], [4.017, 6.11, 24.48], [0.761, 2.425, 17.245], [4.099, 3.341, 19.141], [2.269, 10.068, 24.114], [4.02, 8.918, 24.54], [9.267, 0.82, 22.529], [5.871, 0.556, 20.442], [7.479, 1.934, 20.746], [6.162, 4.224, 19.626], [5.511, 1.839, 18.868], [9.38, 7.328, 18.883], [7.537, 2.943, 18.779], [4.019, 0.86, 24.484], [2.269, 8.6, 22.721], [5.737, 7.251, 18.901], [5.77, 6.076, 22.527], [2.156, 5.95, 20.386], [4.019, 2.235, 23.013], [9.269, 3.346, 22.724], [5.769, 4.819, 24.109], [7.516, 3.67, 24.539], [4.017, 7.486, 23.011], [0.443, 3.242, 19.221], [7.518, 8.918, 24.536], [4.151, 8.653, 19.28], [4.102, 9.944, 20.822], [0.52, 3.667, 24.539], [7.534, 6.91, 20.748], [5.77, 10.069, 24.112], [9.27, 8.597, 22.721], [0.516, 6.108, 24.489], [9.34, 0.491, 20.331], [3.965, 7.29, 20.855], [9.272, 6.069, 22.528], [2.343, 0.615, 20.483], [2.263, 6.074, 22.53], [4.02, 3.669, 24.538], [0.547, 4.695, 20.684], [2.518, 0.965, 17.179], [0.518, 7.48, 23.014], [0.838, 6.568, 16.691], [5.632, 5.946, 20.416], [9.382, 1.95, 18.968], [0.52, 8.917, 24.54], [7.518, 6.111, 24.48], [2.344, 4.803, 15.784], [2.268, 4.818, 24.112], [7.518, 2.232, 23.014], [0.576, 7.217, 20.882], [0.016, 3.707, 15.109], [0.519, 2.232, 23.013], [5.769, 3.352, 22.718], [10.392, 9.719, 12.423], [3.855, 4.804, 20.544], [0.554, 1.968, 20.884], [5.772, 0.826, 22.532], [9.269, 4.817, 24.112], [0.517, 0.857, 24.484], [9.034, 4.409, 19.107], [3.932, 2.61, 17.11], [4.881, 4.087, 15.784], [5.109, 2.169, 14.91], [8.716, 10.451, 16.506], [0.572, 8.706, 18.469], [7.747, 8.409, 16.782], [5.809, 9.708, 18.86], [3.838, 7.161, 15.924], [9.608, 9.02, 15.096], [8.209, 7.71, 14.985], [6.524, 3.322, 16.939], [5.7, 1.394, 16.792], [2.83, 6.037, 17.145], [6.872, 0.538, 15.25], [1.191, 9.854, 16.738], [4.334, 5.085, 17.729], [4.074, 2.029, 20.902], [0.57, 5.525, 15.189], [0.965, 10.009, 14.625], [1.983, 4.733, 18.64], [2.452, 7.351, 18.688], [9.166, 6.135, 15.136], [2.35, 2.076, 19.054], [6.344, 7.382, 14.777]]}, "structure_after_r2SCAN": {"cell_angstrom": [10.5, 10.5, 30.0], "elements": "O Si O O O O O O O O O O O Si Si Si O O Si Si O O O O Si Si O Si Si O Si O Si O O O O Si O Si Si O O O Si O O O O O Si O O O O O O O Si O Si O Si O O Si Si Si Si O O O O Hf O O O Hf O O O Hf O O Hf O O Hf Hf O O Hf O O O O Hf O O O O Hf Hf O Hf O Hf Hf O Hf O O O Hf O O Hf O O Hf O O O Hf Hf O Hf O O O O Hf Hf O O Hf O O O O O Hf O O O In O In In O O O O Nb O Nb Nb O O O O Nb In O O O O O", "tags": "100110001110111100110010000011100110110001111101011010011110000111001100121121222111221122211111122121222221211212221121221121112212211221112221111111111111111111111111", "positions_angstrom": [[8.674, 0.784, 11.528], [8.002, 7.991, 6.346], [7.133, 3.147, 7.717], [7.842, 6.54, 9.778], [0.441, 7.244, 11.592], [8.863, 3.274, 5.809], [6.727, 7.056, 5.959], [1.797, 2.548, 8.796], [8.794, 7.94, 13.021], [4.897, 0.192, 16.645], [4.628, 7.835, 13.223], [3.029, 1.208, 6.882], [0.239, 2.022, 12.557], [6.182, 1.012, 14.01], [10.142, 3.453, 11.984], [0.999, 2.318, 15.636], [7.755, 9.486, 5.684], [6.931, 1.698, 5.46], [5.203, 7.017, 14.504], [4.212, 9.369, 12.811], [6.109, 5.636, 8.092], [7.339, 0.576, 7.82], [0.043, 3.482, 10.425], [2.779, 5.827, 8.697], [5.842, 5.8, 6.505], [6.678, 1.872, 8.587], [9.803, 2.257, 8.264], [6.895, 0.259, 6.261], [4.451, 8.91, 9.81], [1.678, 6.511, 13.765], [1.268, 6.047, 12.247], [10.271, 7.116, 8.477], [10.006, 3.238, 6.946], [3.264, 7.85, 10.112], [5.268, 5.431, 14.238], [5.298, 10.439, 6.264], [5.001, 5.831, 10.345], [7.675, 2.05, 11.567], [10.113, 4.796, 7.392], [2.876, 5.554, 7.098], [8.895, 7.682, 9.135], [7.036, 2.187, 10.105], [8.52, 3.362, 12.06], [5.164, 10.33, 13.696], [9.819, 8.376, 11.869], [10.377, 1.208, 15.268], [8.03, 8.326, 7.93], [2.512, 5.623, 11.327], [1.516, 6.285, 6.513], [9.791, 9.843, 18.46], [10.272, 0.704, 11.692], [4.183, 9.732, 8.429], [6.542, 1.711, 12.615], [0.881, 2.665, 6.297], [4.234, 6.1, 6.374], [9.213, 8.664, 10.384], [2.672, 9.614, 13.151], [4.586, 9.695, 11.228], [3.42, 6.239, 10.126], [3.01, 3.944, 6.904], [10.464, 6.344, 7.053], [6.355, 4.455, 5.689], [4.367, 0.51, 7.467], [0.278, 4.79, 12.605], [0.444, 0.842, 10.23], [6.23, 6.505, 9.458], [2.219, 2.569, 7.216], [7.271, 3.165, 6.104], [0.387, 2.253, 9.447], [5.795, 8.072, 9.446], [9.401, 7.14, 6.047], [5.075, 1.674, 8.37], [8.264, 9.815, 20.516], [9.926, 10.059, 24.052], [3.36, 10.067, 18.654], [1.248, 9.981, 20.184], [6.426, 8.596, 22.658], [10.071, 6.02, 20.317], [2.926, 0.818, 22.472], [2.927, 3.344, 22.66], [8.177, 0.852, 24.427], [8.173, 8.435, 18.922], [2.372, 1.532, 15.155], [8.02, 1.158, 17.551], [8.175, 7.477, 22.948], [4.674, 6.103, 24.419], [1.38, 2.514, 17.197], [4.727, 3.351, 19.096], [2.926, 10.061, 24.053], [4.677, 8.911, 24.479], [9.924, 0.813, 22.468], [6.495, 0.574, 20.383], [8.118, 1.951, 20.667], [6.785, 4.245, 19.538], [6.147, 1.865, 18.805], [9.993, 7.345, 18.842], [8.169, 2.972, 18.702], [4.676, 0.853, 24.423], [2.926, 8.594, 22.661], [6.365, 7.264, 18.856], [6.427, 6.07, 22.466], [2.795, 5.973, 20.336], [4.676, 2.228, 22.952], [9.926, 3.339, 22.663], [6.426, 4.812, 24.048], [8.173, 3.663, 24.478], [4.674, 7.479, 22.95], [1.066, 3.254, 19.186], [8.175, 8.911, 24.475], [4.776, 8.673, 19.208], [4.729, 9.947, 20.757], [1.177, 3.66, 24.478], [8.172, 6.917, 20.696], [6.427, 10.062, 24.052], [9.928, 8.59, 22.66], [1.173, 6.101, 24.428], [9.967, 0.504, 20.272], [4.607, 7.3, 20.792], [9.929, 6.062, 22.467], [2.967, 0.615, 20.415], [2.92, 6.067, 22.469], [4.677, 3.662, 24.478], [1.186, 4.705, 20.637], [3.099, 1.017, 17.117], [1.176, 7.474, 22.953], [1.335, 6.676, 16.724], [6.262, 5.956, 20.358], [10.012, 1.96, 18.904], [1.177, 8.91, 24.479], [8.175, 6.104, 24.419], [2.76, 4.881, 15.74], [2.926, 4.811, 24.051], [8.175, 2.226, 22.953], [1.214, 7.225, 20.82], [0.489, 3.761, 15.102], [1.176, 2.225, 22.952], [6.426, 3.345, 22.657], [10.577, 9.773, 12.362], [4.49, 4.819, 20.476], [1.192, 1.962, 20.83], [6.429, 0.819, 22.471], [9.926, 4.81, 24.052], [1.174, 0.85, 24.423], [9.665, 4.426, 19.056], [4.524, 2.67, 17.084], [5.511, 4.166, 15.759], [5.592, 2.228, 14.91], [9.274, 10.454, 16.484], [1.168, 8.699, 18.388], [8.24, 8.46, 16.795], [6.437, 9.737, 18.811], [4.274, 7.237, 15.876], [10.056, 9.042, 15.063], [8.603, 7.755, 15.0], [7.131, 3.372, 16.862], [6.277, 1.444, 16.734], [3.343, 6.047, 17.095], [7.289, 0.516, 15.124], [1.737, 9.917, 16.705], [4.914, 5.16, 17.627], [4.72, 2.034, 20.831], [0.95, 5.609, 15.254], [1.373, 10.065, 14.614], [2.594, 4.758, 18.593], [3.062, 7.376, 18.646], [9.54, 6.169, 15.233], [2.965, 2.091, 19.005], [6.736, 7.496, 14.8]]}, "run_times": ["melt and quench of 2 cells with the learned potential PET-MAD, 64 runs (168 atoms): 4,223 to 6,777 s each on 4 vCPUs (AMD EPYC).", "r²SCAN relaxation, 127 runs (168 atoms): 143 to 1,041 s each on 16 vCPUs (AMD EPYC, Intel Xeon).", "HSE06 single point, 4 runs (168 atoms): 606 to 761 s each on 16 vCPUs (AMD EPYC, Intel Xeon)."]}